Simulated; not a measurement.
{"compound": "Ga(C7H14NOS)3", "formula": "C21H42GaN3O3S3", "g_per_mol": 550.5, "ligands_with_charges_guessed_from_their_bond_lengths": {"C7H14NOS": "CC(C)N(C(=O)[S-])C(C)C, bound by 1 O and 1 S in the start"}, "crystal": "This packing is hypothetical. The start is the measured structure of In(C7H14NOS)3 (at 183 K, Horley et al., 1999, doi:10.1039/a900503j; COD 7213025), with its In replaced by Ga. A real crystal of the compound, if there is one, may pack or join in another way, which would probably make it less volatile. As it's used here, it's in P-1 and is made of molecules, with 2 C21H42GaN3O3S3 in a primitive cell.", "method": "Plane-wave PAW DFT in VASP 6.6.1, at 520 eV, without spin–orbit coupling. rev-vdW-DF2 relaxed the crystal, with its cell and in its starting symmetry unless a mode at Γ proved clearly unstable, and the free molecule. r²SCAN-D4, r²SCAN+rVV10 and, in all but the dearest crystals, PBE0-D4 are single points on those structures. The compound is taken to stay this crystal and to evaporate whole: melting, other crystal forms, the loss of a ligand and decomposition weren't calculated, so a value doesn't show that it can be sublimed. Each molecule is in a cube that keeps it over 9 Å from its images, with a dipole correction. The crystal's k-mesh is 2×2×2 for its energies, in a primitive cell of 10.4×12.7×12.6 Å, and repeats over at least 10.5 Å for its relaxation. PBE0's exact exchange is cut off at 7 Å in both phases. No larger or smaller molecule was tried in the vapour. Every method shares rev-vdW-DF2's harmonic vibrations. The crystal has no thermal expansion or disorder, which overstates the entropy of sublimation and the pressure. The gas is ideal, with one conformer and any mirror image. Above its melting point the real pressure is the liquid's, which is lower. The vibrations come from finite differences, of 0.007 Å in the gas and 0.007 Å in the crystal, in a cell of 146 atoms at one k-point, with Phonopy and no dipole–dipole correction. Imaginary modes count as real, and none as under 8 cm⁻¹. By our own approximation, each group that can turn has a weak further spring, so that its entropy tends to a free rotor's and doesn't grow without limit.", "known_errors": ["In a check against measurements, rev-vdW-DF2 met our marks for enthalpies and temperatures, but missed our mark for changes between like compounds. They're mostly halides, carbonyls, cyclopentadienyls and β-diketonates, with no amide or alkoxide. Some vibrations, single points and gases' shapes were redone after its first scores.", "On 69 measured crystals the enthalpy's mean error was 13% in rev-vdW-DF2, 13% in r²SCAN-D4, 19% in r²SCAN+rVV10 and 11% in PBE0-D4, with biases of +8%, +3%, +17% and +3%. Part of that is the measurements', as two of one compound differ by 13% on average, in the 39 that have several. In rev-vdW-DF2 the change between 92 like pairs was off by 14 kJ/mol (81% of its mean size), with the right sign in 40 of the 53 changes of 10 kJ/mol or more.", "On 29, the kelvins at which a measured pressure is reached were off by 8%, 12%, 8% and 12%, in that order of methods, and the pressures by a mean 1.0, 1.6, 1.0 and 1.7 powers of ten. For the 16 metal-organics, hypothetical packings included, log10 of the calculated pressure over the measured one averaged +1.2, +1.9, +0.1 and +2.4, and 9 M(acac)3's entropies of sublimation were 12 to 20% too high, which r²SCAN+rVV10's high enthalpies offset.", "Hypothetical packings were off by 24% in 25 enthalpies and 15% in 6 temperatures, in rev-vdW-DF2. The worst temperature, ZrBr4's, was off by -44%.", "A second DFT program, our DFT code, repeated 44 early crystals' static energies on the same structures. It differed by a mean 1.5% in r²SCAN+rVV10, but was always lower in rev-vdW-DF2: by 4 to 7% for compounds with carbon, and by up to 18% for halides.", "In small crystals, 680 eV (six tested) or finer grids (five) moved the static energies by 0.6% at most. Another 3 Å on the least vacuum and the mesh's least repeat (eleven) moved them by up to 0.3%, or 2% in SbI3. A larger cell for the vibrations moved six crystals' entropies by up to 1.6%, and their lowest optical modes by up to 7%, but in 39 whose first cell had forces of over 0.04 eV/Å it moved the entropy by up to 6%, and in 17 of those a low mode by 10 to 58%. ", "For a random 30 early molecules of over 35 atoms, a longer search of the gas's shapes, from another seed, gained at most 0.6 kJ/mol (0.3% of the static energy). "], "spin": {"net_unpaired_electrons": "0", "about": "No other spin of the crystal's own molecule was calculated."}, "sublimation": [{"change": "Ga(C7H14NOS)3, crystal → Ga(C7H14NOS)3, gas", "static_energy_kJ_per_mol": {"rev-vdW-DF2": 180.4, "r²SCAN-D4": 152.4, "r²SCAN+rVV10": 176.8, "PBE0-D4": 150.1, "range": "30.3 kJ/mol, 18% of their mean size"}, "enthalpy_at_298_K_kJ_per_mol": {"rev-vdW-DF2": 176.7, "r²SCAN-D4": 148.7, "r²SCAN+rVV10": 173.1, "PBE0-D4": 146.4, "range": "30.3 kJ/mol, 19% of their mean size"}, "entropy_at_298_K_and_1_bar_J_per_mol_K": 298, "zero_point_change_kJ_per_mol": -3.9}], "vapour_pressure_over_the_crystal": {"°C": [25, 175, 225, 275], "log10_Pa": {"r²SCAN-D4": [-5.5, 3.2, 4.9, 6.3], "r²SCAN+rVV10": [-9.7, 0.3, 2.3, 4.0], "PBE0-D4": [-5.1, 3.5, 5.1, 6.5]}, "K_at_which_it_is_133_Pa_(1_Torr)": {"rev-vdW-DF2": 503, "r²SCAN-D4": 422, "r²SCAN+rVV10": 492, "PBE0-D4": 415, "range": "88 K, 19% of their mean size"}}, "parts_of_the_first_static_energy_kJ_per_mol": {"parting_the_rigid_molecules_in_rev-vdW-DF2": 208.2, "their_relaxing_in_the_gas_in_rev-vdW-DF2": -27.7, "the_D4_term_of_r²SCAN-D4": 110.8, "the_D4_term_of_PBE0-D4": 180.5}, "in_rev-vdW-DF2": {"mean_bonds_Å": {"relaxed_crystal": {"Ga–O": 2.287, "Ga–S": 2.344}, "gas": {"Ga–O": 2.043, "Ga–S": 2.425}}, "crystal": {"density_g_per_cm3": 1.343, "short_contacts_between_molecules_Å": {"O···H": 2.3, "H···H": 2.18, "C···H": 2.78, "Ga···C": 4.04}, "lowest_optical_modes_at_Γ_cm-1": "22 30 35 43 46 47 48 51 51 54 54 57", "space_group": "P-1", "hall_symbol": "-P 1", "cell_Å_and_degrees": [10.441, 12.592, 12.687, 70.183, 66.435, 65.593], "fractional_sites": "Ga 0.7560 0.7425 0.2427; S 0.6935 0.9500 0.2310; S 0.9280 0.6460 0.3506; S 0.5582 0.6811 0.2938; O 0.7726 0.8343 0.0702; O 0.9299 0.6068 0.1634; O 0.5580 0.7694 0.4558; N 0.7445 0.0331 0.9945; N 0.1278 0.4742 0.2274; N 0.3325 0.7607 0.4818; C 0.7405 0.9399 0.0856; C 0.0032 0.5676 0.2376; C 0.4782 0.7430 0.4241; C 0.6669 0.9823 0.8597; C 0.9405 0.9394 0.8293; C 0.5823 0.2438 0.9817; C 0.8593 0.1889 0.9403; C 0.2336 0.4992 0.0073; C 0.0924 0.3515 0.1298; C 0.3390 0.4771 0.2686; C 0.2537 0.2942 0.3560; C 0.3213 0.7485 0.6877; C 0.2651 0.9487 0.5450; C 0.2041 0.6135 0.5372; C 0.0995 0.8255 0.4327; C 0.7812 0.0194 0.8726; C 0.7215 0.1515 0.0103; C 0.1917 0.4152 0.1256; C 0.2089 0.4299 0.3150; C 0.2615 0.8205 0.5833; C 0.2393 0.7231 0.4491; H 0.6682 0.8923 0.9114; H 0.6911 0.9832 0.7664; H 0.5555 0.0456 0.8879; H 0.0193 0.9785 0.8258; H 0.9630 0.9300 0.7398; H 0.9589 0.8501 0.8862; H 0.5897 0.2586 0.8889; H 0.4853 0.2149 0.0368; H 0.5642 0.3300 0.9986; H 0.9579 0.1184 0.9601; H 0.8472 0.2696 0.9640; H 0.8792 0.2093 0.8445; H 0.3132 0.5368 0.0053; H 0.1362 0.5725 0.9892; H 0.2862 0.4486 0.9366; H 0.0785 0.2831 0.2114; H 0.1419 0.3075 0.0546; H 0.9832 0.4153 0.1262; H 0.3013 0.5751 0.2422; H 0.4238 0.4406 0.1920; H 0.3915 0.4513 0.3375; H 0.1580 0.2632 0.3860; H 0.2977 0.2683 0.4299; H 0.3411 0.2468 0.2871; H 0.3248 0.6551 0.7089; H 0.2477 0.7877 0.7653; H 0.4325 0.7503 0.6690; H 0.2207 0.9977 0.4702; H 0.3785 0.9499 0.5185; H 0.1977 0.9957 0.6181; H 0.3053 0.5378 0.5431; H 0.1359 0.5859 0.5108; H 0.1418 0.6326 0.6260; H 0.1252 0.9075 0.3789; H 0.0177 0.8454 0.5172; H 0.0463 0.8011 0.3889; H 0.7729 0.1102 0.8190; H 0.7045 0.1394 0.1046; H 0.2950 0.3471 0.1386; H 0.1293 0.4679 0.3921; H 0.1455 0.8242 0.6123; H 0.3062 0.6982 0.3632"}, "gas": {"Ga(C7H14NOS)3": {"search": "The learned potential OrbMol-v2 relaxed 40 shaken starts, with any groups turned, and no other isomer tried. DFT relaxed the shape that it has in the crystal's start, and the potential's lowest. The second ended lower, by 0.5 kJ/mol.", "ligand_atoms_at_bonding_distance": "Ga has 3 O and 3 S", "dipole_D": 2.07, "symmetry_within_0.3_Å": {"symmetry_number": 1, "is_chiral": true}, "lowest_modes_cm-1": "12 14 20 26 28 28 49 51 52 77 82 84", "structure_Å": "Ga 0.416 -0.075 0.072; S 2.658 -0.691 0.730; S -0.107 1.558 1.794; S 0.216 -1.111 -2.115; O 0.351 -1.765 1.217; O -1.602 0.243 0.152; O 0.678 1.329 -1.390; N 2.060 -2.885 2.238; N -2.795 1.773 1.353; N 0.390 1.141 -3.646; C 1.616 -1.880 1.456; C -1.629 1.167 1.055; C 0.451 0.580 -2.422; C 0.380 -4.692 1.805; C 0.153 -3.167 3.838; C 4.024 -4.383 1.995; C 3.792 -2.848 4.016; C -4.488 -0.011 0.875; C -3.935 1.758 -0.878; C -3.801 2.449 3.520; C -3.218 4.186 1.749; C -0.616 3.372 -3.106; C 1.902 3.128 -3.440; C -1.235 0.657 -5.459; C 1.272 0.428 -5.855; C 1.109 -3.847 2.853; C 3.498 -3.049 2.528; C -4.039 1.429 0.616; C -2.863 2.836 2.374; C 0.510 2.612 -3.816; C 0.127 0.323 -4.847; H -0.308 -4.076 1.213; H -0.199 -5.481 2.310; H 1.096 -5.175 1.123; H 0.711 -2.581 4.584; H -0.430 -3.935 4.370; H -0.540 -2.497 3.314; H 3.570 -5.244 2.511; H 3.824 -4.477 0.918; H 5.112 -4.441 2.151; H 3.430 -1.865 4.353; H 4.878 -2.894 4.189; H 3.324 -3.626 4.639; H -4.571 -0.206 1.955; H -3.778 -0.727 0.442; H -5.477 -0.175 0.420; H -3.610 2.799 -1.029; H -4.923 1.634 -1.348; H -3.220 1.091 -1.377; H -3.496 1.490 3.963; H -4.848 2.364 3.188; H -3.765 3.220 4.304; H -2.501 4.446 0.956; H -3.183 4.974 2.517; H -4.232 4.188 1.318; H -0.518 3.292 -2.015; H -1.601 2.978 -3.400; H -0.573 4.436 -3.388; H 2.683 2.573 -3.980; H 2.079 3.026 -2.362; H 1.985 4.191 -3.713; H -2.035 0.533 -4.714; H -1.441 -0.021 -6.302; H -1.272 1.688 -5.846; H 1.088 -0.257 -6.696; H 2.228 0.151 -5.387; H 1.368 1.443 -6.271; H 1.752 -4.526 3.434; H 3.995 -2.241 1.971; H -4.802 2.097 1.047; H -1.842 2.906 2.778; H 0.381 2.770 -4.898; H 0.090 -0.714 -4.480"}}}, "doubts": ["Some of these results are doubtful; see the notes after them."], "notes_on_the_results": {"doubts": ["In the gas Ga–O is over 6% from the crystal's length, so the molecule's own bonding changes as it leaves.", "Free Ga(C7H14NOS)3 has 2 modes under 15 cm⁻¹ in size. Unless it's only a group's turning, such a mode swings too far in the harmonic model, and each may overstate the pressure two to four times."]}, "run_times": ["r²SCAN single point on a molecule, to choose its spin, in VASP (73 atoms): 81 s on 32 vCPUs (Intel Xeon).", "rev-vdW-DF2 relaxation of a crystal and its cell in VASP (146 atoms): 1,197 s on 16 vCPUs (AMD EPYC).", "rev-vdW-DF2 force constants of a crystal by finite differences in VASP, 4 runs (146 atoms): 4,387 to 5,404 s each on 16 vCPUs (AMD EPYC, Intel Xeon).", "phonons and free energies from the force constants, in Phonopy (146 atoms): 5 s on 4 vCPUs (Intel Xeon).", "single points on a crystal, up to r²SCAN+rVV10, in VASP (146 atoms): 1,159 s on 16 vCPUs (Intel Xeon).", "single points on a crystal, up to PBE0, in VASP (146 atoms): 11,618 s on 32 vCPUs (AMD EPYC).", "rev-vdW-DF2 single point on a molecule in its crystal's shape, in VASP (73 atoms): 216 s on 32 vCPUs (AMD EPYC).", "a search of a molecule's shapes, with the learned potential OrbMol-v2 (73 atoms): 197 s on 8 vCPUs (Intel Xeon).", "rev-vdW-DF2 relaxation of a molecule in VASP, 2 runs (73 atoms): 1,201 to 5,841 s each on 32 vCPUs (AMD EPYC).", "rev-vdW-DF2 force constants of a molecule by finite differences in VASP, 17 runs (73 atoms): 1,379 to 5,404 s each on 32 vCPUs (AMD EPYC, Intel Xeon).", "single points on a molecule, up to r²SCAN+rVV10, in VASP (73 atoms): 709 s on 32 vCPUs (AMD EPYC).", "single points on a molecule, up to PBE0, in VASP (73 atoms): 3,327 s on 32 vCPUs (Intel Xeon)."]}